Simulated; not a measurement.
{"material": "amorphous SiO₂/largely crystalline HfO₂ with an oxide layer of 50% In and 50% Sc", "family": "dipole layers between amorphous silica and largely crystalline hafnia", "design": {"dopant": "In", "codopant": "Sc", "share": 50}, "added_cations_1e14_per_cm2": {"In": 3.63, "Sc": 3.63}, "method": "Learned potentials made this structure. NEP89 quenched the two films, and PET-MAD relaxed them, and then, with every mass set to 25 u, melted the middle of the stack at 5000 K, held it at 3200 K for 4.5 ps, cooled it to 1400 K in 9 ps and then to 100 K, and relaxed it. r²SCAN at 500 eV (PAW, Γ point, dipole correction) then relaxed it for up to 12 steps, towards 0.12 eV/Å. Atoms tagged 0 stayed where the potentials put them, and those tagged 2 moved as one body. The undoped stacks' and crystalline oxides' values were calculated beforehand in the DFT code, with the same PAW files. A threshold shift is the vacuum step of a blank, which is the same stack with a layer of HfO₂, less this stack's.", "check_against_measurements": "This method missed its check: for six elements, differences between mean shifts were 0.32 V off, where 0.25 was allowed and predicting no change gives 0.44. That supports a large change's direction, and not its size. The other quantities are unchecked. No measured shift was compared for In. Measured with Sc alone, in other stacks: −0.05 V for a whole film of its oxide, with fixed charge taken out (Adachi et al., ECS Transactions 11(4), 157, 2007).", "limits": "There is no silicon channel, gate metal or fixed charge, and the layer was put at the interface by hand. The potentials have no explicit long-range electrostatics. PET-MAD's energies favour large dipoles more than r²SCAN's do, so it probably exaggerates differences between layers. The slab's free faces can set its gap. The melt's height is fixed by an assumed volume for each oxide, which the added thickness mostly repeats.", "note": "This is one small glass. Its step scatters from glass to glass by 0.6 to 1.2 V, depending on the layer, so only the mean of many is a prediction. A state's shares are as the DFT code divides it among the atoms, and another division would give other shares.", "zero_of_the_shifts": "The blank only adds HfO₂ to HfO₂, which should shift nothing, yet its vacuum step lies 0.26 ± 0.05 V from that of the stack with no layer, for an unknown cause. So the zero of these shifts is unsure by about that much, and those from the blank were mostly more negative than the measured ones. This layer's mean shift is negative from the blank and positive from the stack with no layer, so the calculation doesn't show which way it moves a threshold.", "threshold_shift_of_all_cells_V": {"mean": -0.08, "standard_error": 0.066, "cells": 127, "mean_from_the_stack_with_no_layer": 0.192}, "r2SCAN": {"vacuum_step_hafnia_less_silica_eV": -0.957, "slab_gap_eV": 2.637, "highest_filled_state_shares": {"Si": 0.0, "O": 0.95, "Hf": 0.05, "In": 0.0, "Sc": 0.0}, "lowest_empty_state_shares": {"Si": 0.03, "O": 0.52, "Hf": 0.02, "In": 0.41, "Sc": 0.02}, "threshold_shift_V": -0.827, "largest_force_left_eV_per_angstrom": 0.203, "dopants": {"In": {"effective_coordination_number": 4.29, "oxygen_bond_angstrom": 2.097, "share_of_its_oxygens_on_Si": 0.33, "share_of_its_oxygens_on_Hf": 0.6}, "Sc": {"effective_coordination_number": 5.8, "oxygen_bond_angstrom": 2.128, "share_of_its_oxygens_on_Si": 0.29, "share_of_its_oxygens_on_Hf": 0.76}}, "Si_O_Si_bridges": 44, "oxygens_on_one_Si": 9, "O_O_bonds": 0}, "structure_from_the_learned_potentials": {"cell_angstrom": [10.5, 10.5, 29.0], "elements": "Si Si Si O O Si O Si O O O O O Si O Si O Si O O O Si O O Si O O O O O Si Si Si O Si Si O Si O O O O Si O Si O O O O O Si Si O O O Si Si O O O Si O O Si O O O O O O O O O O Hf O Hf Hf Hf O O Hf O O O O O O Hf Hf O Hf Hf O O Hf Hf O O Hf Hf Hf O O O Hf O Hf O Hf Hf O O O O O Hf O O Hf O O O O O O O O O O Hf O O O O O Hf O O Hf O O O Hf O In In Sc O O Sc In O Sc O O O Sc O O O O In O", "tags": "01111111100001010101110111110010001100111110011111000000000100001001011121112222112112211221212212122121211122121112112211112121121122212122222111111111111111111111", "positions_angstrom": [[6.223, 4.49, 6.594], [6.479, 4.365, 9.644], [8.53, 2.473, 10.491], [4.893, 2.613, 12.252], [8.378, 3.603, 16.671], [1.578, 5.323, 10.907], [1.021, 4.885, 9.447], [9.137, 8.292, 12.027], [0.704, 5.184, 12.284], [4.187, 0.811, 5.943], [7.568, 8.087, 6.045], [6.368, 3.982, 8.121], [7.666, 4.291, 5.846], [5.128, 6.942, 12.453], [9.73, 7.758, 7.526], [5.429, 0.974, 11.786], [4.166, 2.169, 8.137], [8.356, 0.762, 12.934], [9.373, 4.705, 7.78], [8.936, 1.828, 11.89], [4.557, 10.332, 12.61], [3.277, 9.32, 12.48], [4.89, 8.663, 6.398], [6.087, 0.408, 18.152], [7.996, 4.273, 15.236], [7.319, 5.723, 9.736], [8.031, 7.794, 10.943], [6.778, 0.293, 10.885], [3.679, 10.112, 8.237], [10.27, 10.38, 7.254], [7.451, 0.179, 9.352], [9.988, 9.17, 8.267], [6.169, 7.696, 6.854], [6.127, 0.39, 8.418], [6.845, 7.242, 9.965], [4.333, 4.009, 11.585], [9.416, 6.224, 5.496], [9.2, 7.764, 5.991], [9.688, 3.487, 10.147], [2.78, 4.27, 11.3], [6.27, 7.31, 13.487], [0.022, 8.53, 11.22], [1.4, 8.426, 10.371], [8.571, 9.499, 8.944], [10.389, 3.931, 8.793], [5.507, 7.234, 10.902], [8.432, 1.464, 9.246], [7.134, 3.256, 10.619], [1.942, 6.892, 10.562], [6.522, 3.64, 14.775], [9.216, 4.729, 6.15], [3.746, 9.859, 6.616], [6.428, 7.874, 8.477], [5.076, 3.48, 5.988], [2.205, 9.547, 6.076], [0.645, 10.102, 5.92], [0.906, 2.618, 6.251], [0.977, 9.071, 8.888], [0.717, 1.18, 5.448], [4.991, 4.481, 10.207], [3.995, 2.358, 6.517], [5.842, 6.102, 6.555], [2.51, 2.918, 6.125], [4.596, 0.791, 8.9], [4.442, 1.044, 10.446], [0.59, 2.769, 7.871], [10.373, 3.712, 5.574], [2.555, 9.367, 11.017], [10.183, 8.895, 5.225], [0.13, 8.872, 16.08], [6.741, 1.063, 13.211], [4.776, 5.253, 12.678], [9.693, 4.693, 21.953], [5.718, 8.85, 16.709], [8.049, 4.77, 18.444], [2.688, 9.152, 16.59], [0.944, 0.558, 22.246], [6.193, 8.467, 23.343], [2.689, 3.22, 23.345], [6.193, 9.94, 21.953], [6.22, 5.268, 17.855], [9.561, 1.86, 19.642], [6.193, 1.968, 21.76], [9.393, 0.957, 14.196], [4.306, 1.038, 15.863], [4.441, 1.923, 23.718], [0.943, 1.928, 23.718], [4.374, 0.731, 20.153], [6.199, 1.686, 19.695], [9.693, 3.222, 23.345], [2.694, 9.943, 21.959], [0.881, 4.803, 18.009], [6.19, 3.219, 23.344], [9.328, 3.846, 14.366], [0.943, 7.176, 23.718], [9.696, 8.471, 23.347], [4.298, 10.014, 17.587], [2.693, 1.971, 21.76], [4.434, 6.429, 15.454], [4.443, 0.556, 22.244], [4.441, 5.805, 22.238], [7.565, 9.705, 17.278], [6.196, 7.217, 21.756], [4.129, 5.932, 20.011], [7.939, 1.924, 23.716], [0.994, 10.018, 17.559], [4.75, 3.078, 19.316], [2.816, 1.965, 19.683], [7.944, 7.174, 23.712], [0.942, 5.81, 22.242], [9.695, 7.345, 19.547], [0.939, 4.37, 23.771], [9.718, 6.125, 17.793], [0.799, 3.606, 16.337], [2.623, 0.888, 17.937], [4.442, 4.365, 23.766], [0.785, 4.517, 14.165], [2.588, 6.174, 17.812], [9.699, 1.973, 21.761], [2.694, 8.469, 23.345], [7.994, 8.47, 15.757], [2.561, 3.578, 14.29], [9.85, 0.831, 17.864], [7.984, 0.682, 20.159], [7.941, 4.366, 23.767], [8.233, 5.978, 20.037], [9.695, 9.943, 21.958], [3.822, 8.766, 19.023], [2.348, 3.703, 18.834], [6.192, 4.69, 21.953], [2.681, 7.319, 19.638], [1.004, 0.97, 15.805], [4.444, 7.172, 23.712], [2.692, 7.22, 21.758], [9.704, 7.222, 21.759], [0.976, 6.209, 15.183], [7.942, 5.805, 22.24], [0.917, 6.081, 19.99], [2.69, 4.693, 21.956], [7.943, 0.555, 22.245], [4.445, 9.613, 23.77], [7.942, 9.615, 23.77], [0.945, 9.619, 23.775], [4.359, 4.767, 18.346], [0.936, 8.558, 18.983], [6.125, 1.548, 15.201], [2.622, 7.246, 15.945], [6.335, 7.319, 15.436], [7.806, 0.914, 16.172], [3.777, 7.78, 12.77], [9.668, 1.974, 16.097], [0.413, 10.039, 14.345], [7.887, 5.873, 15.394], [9.518, 7.264, 15.393], [0.952, 1.082, 20.072], [10.034, 3.676, 18.936], [3.964, 3.751, 16.589], [2.628, 2.275, 16.062], [8.667, 9.763, 12.507], [2.189, 9.593, 13.623], [8.588, 8.711, 18.642], [7.659, 3.05, 19.355], [4.489, 4.49, 14.723], [9.518, 7.574, 13.425]]}, "structure_after_r2SCAN": {"cell_angstrom": [10.5, 10.5, 29.0], "elements": "Si Si Si O O Si O Si O O O O O Si O Si O Si O O O Si O O Si O O O O O Si Si Si O Si Si O Si O O O O Si O Si O O O O O Si Si O O O Si Si O O O Si O O Si O O O O O O O O O O Hf O Hf Hf Hf O O Hf O O O O O O Hf Hf O Hf Hf O O Hf Hf O O Hf Hf Hf O O O Hf O Hf O Hf Hf O O O O O Hf O O Hf O O O O O O O O O O Hf O O O O O Hf O O Hf O O O Hf O In In Sc O O Sc In O Sc O O O Sc O O O O In O", "tags": "01111111100001010101110111110010001100111110011111000000000100001001011121112222112112211221212212122121211122121112112211112121121122212122222111111111111111111111", "positions_angstrom": [[6.223, 4.49, 6.594], [6.444, 4.36, 9.652], [8.514, 2.445, 10.385], [4.758, 2.689, 12.248], [7.957, 4.033, 16.483], [1.534, 5.449, 10.805], [0.978, 4.972, 9.363], [9.085, 8.231, 12.083], [0.554, 5.482, 12.086], [4.187, 0.811, 5.943], [7.568, 8.087, 6.045], [6.368, 3.982, 8.121], [7.666, 4.291, 5.846], [5.05, 7.06, 12.406], [9.73, 7.758, 7.526], [5.384, 1.018, 11.783], [4.166, 2.169, 8.137], [8.224, 0.745, 12.817], [9.373, 4.705, 7.78], [8.932, 1.597, 11.657], [4.435, 10.429, 12.63], [3.177, 9.402, 12.492], [4.89, 8.663, 6.398], [5.742, 1.295, 17.802], [7.629, 4.78, 15.073], [7.26, 5.728, 9.791], [8.003, 7.839, 10.938], [6.77, 0.226, 10.873], [3.679, 10.112, 8.237], [10.27, 10.38, 7.254], [7.445, 0.171, 9.334], [9.988, 9.17, 8.267], [6.169, 7.696, 6.854], [6.127, 0.39, 8.418], [6.829, 7.266, 9.967], [4.215, 4.08, 11.553], [9.416, 6.224, 5.496], [9.2, 7.764, 5.991], [9.704, 3.456, 10.141], [2.667, 4.336, 11.224], [6.046, 7.332, 13.595], [-0.025, 8.518, 11.278], [1.344, 8.49, 10.394], [8.571, 9.499, 8.944], [10.389, 3.931, 8.793], [5.486, 7.352, 10.879], [8.358, 1.494, 9.107], [7.128, 3.238, 10.598], [1.989, 6.997, 10.463], [6.153, 4.237, 14.568], [9.216, 4.729, 6.15], [3.746, 9.859, 6.616], [6.428, 7.874, 8.477], [5.076, 3.48, 5.988], [2.205, 9.547, 6.076], [0.645, 10.102, 5.92], [0.906, 2.618, 6.251], [0.977, 9.071, 8.888], [0.717, 1.18, 5.448], [4.944, 4.462, 10.184], [3.995, 2.358, 6.517], [5.842, 6.102, 6.555], [2.51, 2.918, 6.125], [4.596, 0.791, 8.9], [4.442, 1.076, 10.437], [0.59, 2.769, 7.871], [10.373, 3.712, 5.574], [2.383, 9.544, 11.083], [10.183, 8.895, 5.225], [-0.118, 9.468, 15.898], [6.626, 1.198, 13.048], [4.602, 5.409, 12.546], [9.28, 5.523, 21.616], [5.318, 9.49, 16.683], [7.705, 5.603, 18.027], [2.353, 9.944, 16.532], [0.531, 1.388, 21.909], [5.78, 9.296, 23.006], [2.276, 4.05, 23.008], [5.78, 10.77, 21.617], [5.816, 6.227, 17.436], [9.165, 2.748, 19.294], [5.779, 2.798, 21.423], [9.204, 1.235, 14.035], [3.928, 1.698, 15.528], [4.028, 2.753, 23.381], [0.53, 2.758, 23.381], [3.993, 1.572, 19.769], [5.818, 2.588, 19.356], [9.279, 4.052, 23.008], [2.281, 10.773, 21.623], [0.531, 5.607, 17.541], [5.776, 4.048, 23.008], [8.923, 4.327, 14.16], [0.53, 8.006, 23.382], [9.283, 9.301, 23.01], [3.951, 10.79, 17.538], [2.28, 2.8, 21.423], [3.983, 7.087, 15.41], [4.029, 1.386, 21.908], [4.027, 6.635, 21.902], [7.141, 10.398, 17.029], [5.783, 8.046, 21.419], [3.753, 6.741, 19.721], [7.525, 2.753, 23.38], [0.641, 10.808, 17.408], [4.339, 3.98, 19.07], [2.432, 2.857, 19.373], [7.53, 8.003, 23.375], [0.529, 6.64, 21.906], [9.323, 8.135, 19.282], [0.526, 5.2, 23.435], [9.375, 6.977, 17.469], [0.36, 4.185, 16.057], [2.256, 1.706, 17.694], [4.028, 5.194, 23.429], [0.352, 5.186, 14.046], [2.222, 7.002, 17.553], [9.286, 2.802, 21.425], [2.28, 9.299, 23.008], [7.578, 8.975, 15.659], [2.163, 4.271, 14.136], [9.508, 1.625, 17.57], [7.587, 1.572, 19.817], [7.528, 5.196, 23.431], [7.825, 6.777, 19.652], [9.282, 10.773, 21.622], [3.479, 9.57, 18.957], [1.937, 4.564, 18.498], [5.779, 5.52, 21.616], [2.267, 8.111, 19.349], [0.748, 1.597, 15.537], [4.031, 8.001, 23.375], [2.278, 8.05, 21.421], [9.29, 8.052, 21.422], [0.66, 6.711, 15.327], [7.528, 6.635, 21.904], [0.508, 6.89, 19.706], [2.276, 5.522, 21.62], [7.529, 1.385, 21.908], [4.032, 10.443, 23.433], [7.528, 10.445, 23.434], [0.532, 10.448, 23.438], [3.944, 5.642, 18.04], [0.565, 9.372, 18.807], [5.759, 2.152, 14.862], [2.221, 8.129, 15.638], [5.948, 7.711, 15.64], [7.448, 1.456, 15.779], [3.664, 7.865, 12.641], [9.306, 2.547, 15.746], [0.401, 10.573, 14.198], [7.645, 6.332, 15.533], [9.17, 7.836, 15.439], [0.547, 1.934, 19.738], [9.642, 4.562, 18.559], [3.625, 4.385, 16.422], [2.31, 2.921, 15.803], [8.638, 9.685, 12.719], [2.078, 9.502, 13.722], [8.274, 9.554, 18.396], [7.248, 3.977, 19.072], [4.078, 5.18, 14.607], [9.348, 7.339, 13.403]]}, "run_times": ["melt and quench of 2 cells with the learned potential PET-MAD, 64 runs (164 atoms): 2,557 to 7,213 s each on 4 vCPUs (AMD EPYC, Intel Xeon).", "r²SCAN relaxation, 128 runs (164 atoms): 101 to 719 s each on 16 vCPUs (AMD EPYC, Intel Xeon).", "HSE06 single point, 4 runs (164 atoms): 594 to 761 s each on 16 vCPUs (AMD EPYC, Intel Xeon)."]}